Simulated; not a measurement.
{"formula": "Ti2ReB2", "space_group": "P4/mbm", "property": "electric field gradients and quadrupole couplings", "method": {"name": "r²SCAN", "program": "dft", "known_error": "In our tests on 74 crystals, 83 quadrupole couplings of various elements lay typically 10% from the measured ones, and within 25% four times in five, though small ones can be far off."}, "notes": ["The gradients are for atoms at rest. Vzz is the tensor's principal value of largest size. A coupling is the size of eQVzz/h, for the isotope's tabulated quadrupole moment Q (Stone, IAEA, INDC(NDS)-0833, 2021). The gradients are calculated with harder PAW data than usual, which can change the gradients at elements other than Re by about a tenth.", "Spin–orbit coupling is left out, which can move the gradients at and beside Re. In our tests it moved some heavy elements' by next to nothing, and Bi's in Bi₂Se₃ by over half."], "caution": "Some of these results are doubtful; see the notes after them.", "structure": {"cell": {"a": 5.927, "c": 3.166}, "sites": [["Ti", "4g", 0.1804, 0.6804, 0], ["Re", "2b", 0, 0, 0.5], ["B", "4h", 0.3916, 0.8916, 0.5]], "relaxed_in": "r²SCAN", "starting_structure": "a measured one from the Crystallography Open Database"}, "values": {"sites": {"Ti": {"Vzz_1e21_V_per_m2": -1.56, "asymmetry": 0.71, "isotope": "49Ti", "quadrupole_coupling_size_MHz": 9.32, "highest_NQR_line_MHz": 1.89}, "Re": {"Vzz_1e21_V_per_m2": 18.5, "asymmetry": 0.0, "Vzz_axis": "along c", "isotope": "187Re", "quadrupole_coupling_size_MHz": 869, "highest_NQR_line_MHz": 261}, "B": {"Vzz_1e21_V_per_m2": 0.41, "asymmetry": 0.17, "isotope": "11B", "quadrupole_coupling_size_MHz": 0.405, "highest_NQR_line_MHz": 0.204}}}, "ground_state": {"method": "r²SCAN", "program": "dft", "energy_above_hull_meV_per_atom": 0, "magnetic_order": "none"}, "notes_on_the_results": {"notes": ["By Löwdin's projections, Re's d orbitals hold 5.95 electrons, and dxy + dx²−y² − (dxz + dyz)/2 − dz² is −0.06, with z along the axis of Vzz. These counts move charge from anions to cations, so they compare only between sites with like neighbours, and to about 0.03 electron. A positive imbalance makes Vzz more positive, but uneven p orbitals, which aren't counted, often outweigh it.", "At Ti and B, a coarser mesh of k-points may change the gradient by up to a quarter, or by 0.04 × 10²¹ V/m² where it is small."]}, "run_times": {"this_property": ["r²SCAN single point with electric field gradients (10 atoms, 3,400 k-points, 800 eV cutoff): 19 s on 16 vCPUs (AMD EPYC).", "r²SCAN single point with electric field gradients (10 atoms, 1,620 k-points, 800 eV cutoff): 47 s on 4 vCPUs (AMD EPYC).", "r²SCAN single point (10 atoms, 784 k-points): 15 s on 4 vCPUs (AMD EPYC).", "Together these used 9.2 vCPU-minutes."]}}